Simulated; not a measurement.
{"formula": "Cs3Na3MgBr8", "space_group": "R-3m", "property": "effective masses", "method": {"name": "r²SCAN+rVV10 without spin–orbit coupling or phonons, as the bare bands' conductivity masses, averaged over each edge's carriers at 300 K", "program": "The DFT code and BoltzTraP2 26.3.1", "known_error": "We have no test on bands as narrow as its holes', whose masses depend strongly on the functional, and whose real carriers often hop as small polarons, while in our tests the electrons' masses of 12 semiconductors were 8% off HSE06's."}, "notes": ["A carrier's mass is the harmonic mean over directions.", "The distance to the next band is the least at one k-point, among the states within 0.1 eV of the edge.", "Spin–orbit coupling splits a degenerate valence top, and can make the holes' density-of-states mass lighter.", "The remaining notes are on the crystal's structure and ground state.", "The gap of a halide in r²SCAN+rVV10 is typically 25 to 35% too narrow, by our tests."], "values": {"electron_mass_mₑ": 0.43, "electron_masses_by_direction_mₑ": {"in the ab plane": 0.42, "along c": 0.43}, "electron_density_of_states_mass_mₑ": 0.42, "effective_density_of_conduction_states_at_300_K_per_cm3": 6.8e+18, "conduction_bottom_at": "Γ", "distance_to_the_next_conduction_band_eV": 0.51, "hole_mass_mₑ": 5.7, "hole_masses_by_direction_mₑ": {"in the ab plane": 5.2, "along c": 7.2}, "hole_density_of_states_mass_mₑ": 8.9, "effective_density_of_valence_states_at_300_K_per_cm3": 6.7e+20, "valence_top_at": "Γ", "distance_to_the_next_valence_band_eV": 0.0}, "structure": {"cell": {"a": 8.609, "c": 24.675}, "sites": [["Cs", "9d", 0.5, 0, 0.5], ["Na", "9e", 0.5, 0, 0], ["Mg", "3a", 0, 0, 0], ["Br", "6c", 0, 0, 0.2683], ["Br", "18h", 0.1525, 0.8475, 0.0611]], "relaxed_in": "r²SCAN+rVV10", "starting_structure": "a calculated one from the Alexandria database"}, "ground_state": {"method": "r²SCAN+rVV10", "program": "dft", "energy_above_hull_meV_per_atom": 73, "magnetic_order": "none"}, "notes_on_the_results": {"notes": ["Two bands meet at the valence top, to within 5 meV."]}, "run_times": {"this_property": ["r²SCAN+rVV10 single point with band energies, 6 runs (15 atoms, 25 k-points): from 10 s (bands at 28 k-points) to 83 s (bands at 320 k-points) on 16 vCPUs (Intel Xeon), summing to 3.4 min.", "BoltzTraP2, band interpolation and Boltzmann transport (15 atoms, 12 bands, 308 irreducible k-points): 7 s on 4 vCPUs (AMD EPYC).", "Together these used 55 vCPU-minutes."]}}